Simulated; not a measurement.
{"formula": "Li2HfO3", "space_group": "C2/c", "property": "point defect", "of": {"defect": "Hf on Li's site", "site": ["Li", "4e", 0, 0.2407, 0.25]}, "method": {"name": "r²SCAN supercell at one k-point, searched from several starting structures in PBEsol, relaxed in VASP, given its energies by single points in our DFT code, corrected for its size, and set against HSE06's band edges", "program": "VASP 6.6.1 for the supercells' structures, with our DFT code for their energies, our DFT code for the band edges and the permittivity, and pydefect 0.10.1 for the correction", "known_error": "This sort of defect wasn't checked systematically, but donors' levels deeper than 0.1 eV were 0.4 eV from measured ones on average, and anion vacancies' 0.6 eV; formation energies were 0.5 eV off for Schottky and Frenkel pairs, nearly all in halides, and a like calculation of neutral oxygen vacancies was 0.8 eV off. All those tests but the oxygen vacancies' had VASP's energies for the supercells, and not our DFT code's. The cells weren't relaxed again in our DFT code, which would usually change the energies only slightly. A capture's relaxation and emission peak are more sensitive to that."}, "notes": ["Where Hf has a partly filled d or f shell, its levels are less sure, since r²SCAN misplaces such a shell.", "Each charge's spin was chosen at a k-point that splits degenerate levels, and in PBEsol unless another came close there, so a higher one may be the true one. Only the nearest neighbours are listed, so longer bonds may be left out. HSE06 often makes so wide a gap too narrow, by a few tenths of an eV or, in the widest, by over 2 eV, so levels may lie further from one edge or both than is given, and one just inside the true gap may be missed. The edges' error also passes into the formation energies of charged states, and of those with a shallow or localised carrier.", "The remaining notes are on the crystal's structure and ground state.", "The gap in r²SCAN is typically 20 to 30% too narrow, by our tests."], "caution": "Some of these results are doubtful; see the notes after them.", "values": {"host_band_gap_eV": 6.02, "stable_charges": [3, 1], "further_charges_may_be_stable": true, "transition_levels": [{"charges": "+3/+1", "above_valence_band_eV": null, "below_conduction_band_eV": null}], "formation_energy_with_fermi_level_at_valence_band_top_eV": {"+3": -12.22, "+2": -7.32, "+1": -2.5}, "formation_energy_with_fermi_level_in_mid_gap_eV": -3.2, "growth_for_these_energies": {"favours_the_defect": "most", "chemical_potentials_from_elements_at_0_K_eV": {"Hf": -0.06, "Li": -0.48}, "in_equilibrium_with": ["solid HfO₂ from the Materials Project", "solid Hf₆O (structure by analogy)"]}, "opposite_growth": {"chemical_potentials_from_elements_at_0_K_eV": {"Hf": -9.62, "Li": -2.56}, "in_equilibrium_with": ["O₂ gas at 1000 K and 1 bar", "solid Li₆Hf₂O₇ from the Materials Project"], "adds_to_formation_energy_eV": 7.49}, "capture_of_a_carrier": {"charge_before": 1, "captures": "hole", "zero_phonon_line_eV": 4.82, "relaxation_energy_eV": 0.87, "mean_phonon_energy_meV": 64, "huang_rhys_factor": 13.6, "classical_barrier_to_nonradiative_capture_eV": 4.48, "emission_peak_if_radiative_eV": 3.95, "emission_width_at_300_K_eV": 0.61}}, "structure": {"cell": {"a": 5.363, "b": 8.967, "c": 5.359, "beta": 112.29}, "sites": [["Li", "4e", 0, 0.2407, 0.25], ["Li", "4e", 0, 0.9249, 0.25], ["Hf", "4e", 0, 0.5913, 0.25], ["O", "4c", 0.25, 0.25, 0], ["O", "8f", 0.2298, 0.4243, 0.5135]], "relaxed_in": "r²SCAN", "starting_structure": "a calculated one from the Materials Cloud three-dimensional crystals database, as copied in the data set Massive Atomic Diversity"}, "ground_state": {"method": "r²SCAN", "program": "our DFT code", "energy_above_hull_meV_per_atom": 0, "magnetic_order": "none"}, "notes_on_the_results": {"notes": ["Charges from +3 to −3 were calculated, in a supercell of 96 atoms whose images lie 10.7 Å apart. There, at one mean-value k-point, away from Γ, VASP relaxed 28 defect structures with PBEsol, and then, with r²SCAN, the best at each charge that the defect held. A relaxation stops, often at its first step in the second functional, once it is predicted to gain under 4 meV more in the first or 8 meV in the second, and that gain is counted. One that runs out of steps may have up to 50 meV left. The size correction (after Kumagai and Oba) uses a static permittivity of 19 to 47 by axis. Of two sites it is on the one that is lowest at a charge of +3, by 0.33 eV in PBEsol. Its other charges were started only there, and on another site its levels may differ.", "Aligned by the mean electrostatic potential, HSE06's valence-band top lies 0.75 eV below r²SCAN's, and its conduction-band bottom 0.30 eV above r²SCAN's, whose gap is 4.97 eV with the supercell's settings. These values leave out spin–orbit coupling, which narrows the ground state's gap by 0.02 eV. Unless it is said below, a deep level stays put while those edges move, so its depth changes by that edge's shift.", "The formation energies and levels are from single points in our DFT code with r²SCAN, at the same k-point, on the structures that VASP relaxed: the perfect cell's and the defect's at charges of +3, +2, +1, 0, −1, −2 and −3. The elements' energies are our DFT code's too, as the chemical potentials are. The structures, the spins, the orbitals that decide which states count and the relaxation that follows a capture are VASP's. So are r²SCAN's own gap and band edges above, and the energy by which the perfect crystal traps a carrier, which therefore compares only roughly with the energies here.", "A charge between +3 and +1 may be stable too.", "At a charge of +3, it has 6 O at 2.05 to 2.09 Å, where Li had 6 O at 2.12 to 2.23 Å. At a charge of +1, it has 6 O at 2.07 to 2.28 Å, where Li had 6 O at 2.12 to 2.23 Å. At a charge of −1, it has 6 O at 2.12 to 2.33 Å, where Li had 6 O at 2.12 to 2.23 Å. At a charge of −2, with one unpaired electron and 71% of the atoms' spin on two Hf, it has 6 O at 2.23 to 2.33 Å, where Li had 6 O at 2.12 to 2.23 Å. At a charge of −3, it has 6 O at 2.27 to 2.32 Å, where Li had 6 O at 2.12 to 2.23 Å.", "At a charge of +1 the defect can capture a hole from the valence-band top, which frees 4.82 eV. The atoms then move, by 1.8 amu^½ Å in mass-weighted distance, and give 0.87 eV to phonons, so the emission peaks at 3.95 eV. Of that relaxation, 0.40 eV is the correction for the cell's size, mostly for the ions' polarisation beyond it. The motion and its forces are only those within the cell. By the forces that set off that motion, the phonons' mean energy is 64 meV, and so the Huang–Rhys factor is 14. That makes the band 0.56 eV wide at half its height in the cold, and 0.61 eV at 300 K. The two states' parabolas cross 4.5 eV up, which is the classical barrier to capture without light. Any error in HSE06's gap passes into these energies. This capture is at the level (+2/+1), 4.82 eV above the valence-band top and 1.20 eV below the conduction-band bottom. That isn't among the levels above, since the state at a charge of +2 misses being stable by 0.04 eV where it comes nearest. In that state, with one unpaired electron and 72% of the atoms' spin on two Hf, it has 6 O at 2.05 to 2.20 Å, where Li had 6 O at 2.12 to 2.23 Å. Stiff modes rule the phonons' mean energy, so the Huang–Rhys factor is a lower bound. This isn't the light of a transition within Hf's own d or f shells, which wasn't calculated. The hole is taken from its band's edge, though by this method it first traps itself in this crystal, by 0.77 eV, which would lower the zero-phonon line by as much. In our tests in GaN, this method's emission peaks were 0.15 to 0.9 eV too low.", "At a charge of −1, but for the move of the conduction-band bottom to HSE06's, electrons are bound hardly more deeply than in the perfect crystal, if at all, and may lie on the host. So that charge isn't counted. At a charge of −3, but for the move of the conduction-band bottom to HSE06's, electrons are bound hardly more deeply than in the perfect crystal, if at all, and may lie on the host. So that charge isn't counted. Whether a charge more negative than +1 is stable isn't known, since that turns on an energy that this method can't give.", "These numbers aren't settled, and are only for information. With the Fermi level at the valence-band top, the formation energy came out at 2.90 eV at a charge of 0, 8.18 eV at −1, 13.94 eV at −2 and 19.72 eV at −3.", "O₂ is taken as no richer than at 1000 K and 1 bar, and all else is at 0 K. With the Fermi level less than 4.07 eV above the valence-band top its energy is below zero, so it would form until it had pushed the Fermi level back.", "At some charges this defect may be lower with a carrier that traps itself beside it, since such a trap wasn't sought at every charge. So the values that this is likeliest to change aren't given, and the others are for the structures that were found."]}, "run_times": {"this_property": ["Our DFT code, r²SCAN single point, 9 runs: from 6 s (12 atoms, 84 k-points) to 2.4 min (96 atoms, 1 k-point, spin-polarised, charged cell) on 4 vCPUs (Intel Xeon), summing to 12 min.", "Our DFT code, HSE06 single point with band energies (12 atoms, 60 k-points, bands at 3 k-points): 42 s on 16 vCPUs (Intel Xeon).", "Our DFT code, r²SCAN single point with band energies (12 atoms, 180 k-points, bands at 4 k-points): 26 s on 4 vCPUs (Intel Xeon 6975P-C).", "Our DFT code, r²SCAN DFPT Γ-point phonons, permittivity and Born charges with their ground state (12 atoms, 84 k-points, further k-points of its own for the field's response): 33 s on 4 vCPUs (AMD EPYC 9R45).", "pydefect, finite-size charge corrections, 33 runs: 2 to 4 s each on 4 vCPUs, summing to 88 s.", "Its runs, timed or not, include those on the perfect crystal, and any on an element, but not those behind its hull of competing phases."]}}